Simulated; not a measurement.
{"formula": "AgAlSe2", "space_group": "I-42d", "property": "relaxed structure and ground state", "method": {"name": "PBEsol", "program": "dft", "in_general": "The crystal is relaxed with density functional theory in a plane-wave PAW code, using PBEsol, a GGA functional, with spin. DFT starts from a learned potential's guess (PET-MAD or PET-OMat) where that lies near the starting structure, and from the starting structure too where the guess goes far. A few collinear magnetic orders are tried wherever a moment survives, and the relaxation keeps the starting symmetry unless such an order lowers it. All this is at 0 K, for perfectly ordered crystals, without zero-point energy, spin–orbit coupling, a Hubbard U or long-range dispersion forces."}, "structure": {"cell": {"a": 5.906, "c": 11.034}, "sites": [["Ag", "4a", 0, 0, 0], ["Al", "4b", 0, 0, 0.5], ["Se", "8d", 0.2799, 0.25, 0.125]], "relaxed_in": "PBEsol", "starting_structure": "a measured one from the Crystallography Open Database", "before_relaxation": {"space_group": "I-42d", "cell": {"a": 5.956, "c": 10.75}, "sites": [["Ag", "4a", 0, 0, 0], ["Al", "4b", 0, 0, 0.5], ["Se", "8d", 0.27, 0.25, 0.125]]}}, "values": {"volume_Å3_per_atom": 24.05, "density_g_per_cm3": 5.05, "formation_energy_eV_per_atom": -0.572, "band_gap_eV": 1.07, "least_direct_gap_eV": 1.07, "magnetic_order": "none"}, "measured": ["Measured at an unlisted temperature: a = 5.956 Å and c = 10.750 Å (Hahn et al., Zeitschrift für anorganische und allgemeine Chemie, 1953; COD 1509160). The relaxed volume is 0.9% larger. In the measured cell, the relaxed fractional coordinates put every atom within 0.06 Å of its measured place."], "notes_on_the_results": {"notes": ["Relaxed AgAlSe₂: space group I-42d, 8 atoms in the primitive cell, 24.05 Å³ per atom, 5.05 g/cm³", "Neighbours: Ag has 4 Se at 2.61 Å [AgSe₄ tetrahedron, angles 106 to 116°]. Al has 4 Se at 2.40 Å [AlSe₄ tetrahedron]. Se has 2 Al at 2.40 Å and 2 Ag at 2.61 Å.", "Formation energy: −0.572 eV per atom, from fcc Ag (space group Fm-3m), fcc Al (space group Fm-3m) and trigonal Se (space group P3_121).", "Magnetism: no moments survive from a start with parallel spins.", "Band gap (PBEsol): 1.07 eV, direct, at Γ."]}, "run_times": {"this_calculation": ["PBEsol single point, 2 runs (8 atoms): 7 s (75 k-points, spin-polarised) and 7 s (200 k-points) on 4 vCPUs (AMD EPYC).", "PBEsol relaxation (8 atoms, 75 k-points, 5 steps): 7 s on 4 vCPUs (AMD EPYC).", "PBEsol single point with band energies, 2 runs (8 atoms, 75 k-points): 5 s (bands at 3 k-points) and 14 s (bands at 49 k-points) on 4 vCPUs.", "Together these used 2.7 vCPU-minutes."]}}